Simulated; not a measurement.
{"formula": "CsPdAlF6", "space_group": "Pnma", "property": "band gap and magnetic moments under pressure", "method": {"name": "r²SCAN, from cells of slightly less and more volume with the shape and atoms relaxed, at 0 K", "program": "dft", "known_error": "In our tests of r²SCAN on nine mostly stiff crystals without moments, the gap's dE/d ln V was on average 1.0 eV from the measured one and its dE/dP 7 meV per GPa, though a soft crystal's error per GPa can be many times that, and those tests say nothing of a magnet's slopes."}, "notes": ["The remaining notes are on the crystal's structure and ground state.", "r²SCAN can choose the wrong magnetic order, or give one to a crystal that really has none."], "caution": "Some of these results are doubtful; see the notes after them.", "values": {"gap_slope_with_pressure_meV_per_GPa": null, "gap_slope_with_log_volume_eV": null, "least_direct_gap_slope_with_log_volume_eV": null, "log_moment_slope_with_log_volume": null, "hydrostatic_bulk_modulus_GPa": null}, "structure": {"cell": {"a": 7.562, "b": 7.18, "c": 10.208}, "sites": [["Cs", "4c", 0.0009, 0.25, 0.3578], ["Pd", "4c", 0.2491, 0.25, 0.7496], ["Al", "4a", 0, 0, 0], ["F", "4c", 0.0008, 0.25, 0.0222], ["F", "4c", 0.4989, 0.25, 0.8482], ["F", "8d", 0.1676, 0.0172, 0.8754], ["F", "8d", 0.1696, 0.518, 0.1231]], "relaxed_in": "r²SCAN", "starting_structure": "a calculated one from the Materials Project"}, "ground_state": {"method": "r²SCAN", "program": "dft", "energy_above_hull_meV_per_atom": 0, "band_gap_eV": 1.99, "magnetic_order": "antiferromagnetic"}, "notes_on_the_results": {"notes": ["Under pressure the structure rearranges, with atoms moving by up to 0.25 Å, so the numbers that follow may be far off, and don't count as results. With 2% less and more volume (steps of 0.02 in ln V), and the shape and atoms relaxed, in the same magnetic order, the pressure changes by +0.81 and −1.00 GPa, which is a bulk modulus of 45.2 GPa. Each 1% of volume changes a by 0.51%, b by 0.18% and c by 0.31%. The r²SCAN gap changes by −24 meV when squeezed and by +22 meV when stretched, so dE/d ln V is 1.16 eV and dE/dP is −25.6 meV per GPa. The least direct gap is given no slope, since the cell folds the bands of a smaller one. The integral of the spin density's size, which is 0.22 μB per atom, changes by +0.15% when squeezed and by −0.18% when stretched, so d ln m/d ln V is −0.08.", "Its elastic constants didn't settle whether the structure is mechanically stable, and these results are for it with its symmetry kept.", "The remaining notes are on the crystal's structure and ground state.", "The crystal's structure is within 0.1 Å of space group Imma.", "Without a U, the gap in r²SCAN of a compound with moments on an open d shell can be several times too narrow."]}, "run_times": {"this_property": ["r²SCAN relaxation in a fixed cell, 8 runs (36 atoms, 72 k-points, spin-polarised): from 33 s (1 step) to 2.4 min (7 steps) on 16 vCPUs (AMD EPYC), summing to 11 min.", "r²SCAN single point with band energies, 3 runs (36 atoms, 72 k-points, bands at 40 k-points, spin-polarised): 49 to 70 s each on 16 vCPUs (AMD EPYC), summing to 2.9 min.", "Together these used 3.6 vCPU-hours."]}}